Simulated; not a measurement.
{"material": "amorphous SiO₂/largely crystalline HfO₂ with an oxide layer of 75% Ce and 25% Gd", "family": "dipole layers between amorphous silica and largely crystalline hafnia", "design": {"dopant": "Ce", "codopant": "Gd", "share": 25}, "added_cations_1e14_per_cm2": {"Ce": 5.44, "Gd": 1.81}, "method": "Learned potentials made this structure. NEP89 quenched the two films, and PET-MAD relaxed them, and then, with every mass set to 25 u, melted the middle of the stack at 5000 K, held it at 3200 K for 4.5 ps, cooled it to 1400 K in 9 ps and then to 100 K, and relaxed it. r²SCAN in VASP at 420 eV (PAW, Γ point, dipole correction) then relaxed it for up to 12 steps, towards 0.12 eV/Å. Atoms tagged 0 stayed where the potentials put them, and those tagged 2 moved as one body. A threshold shift is the vacuum step of a blank, which is the same stack with a layer of HfO₂, less this stack's. The learned potential is poor for open 4f shells, so it melted Y in place of Gd, and only the DFT relaxation tells the two apart. There Gd is trivalent, with its 4f electrons held in the core, so their levels are left out of the gap. Our DFT code has no PAW file of Eu, Gd or Yb with 4f in the core, so VASP calculated these cells. The undoped ones are our DFT code's.", "check_against_measurements": "This method missed its check: for six elements, differences between mean shifts were 0.32 V off, where 0.25 was allowed and predicting no change gives 0.44. That supports a large change's direction, and not its size. The other quantities are unchecked. No measured shift was compared for Ce. Measured with Gd alone, in other stacks: about −0.35 V from a cap of unknown dose, though +0.11 V without the gate's silicon overlayer (Caraveo-Frescas et al., Applied Physics Letters, 2012).", "limits": "There is no silicon channel, gate metal or fixed charge, and the layer was put at the interface by hand. The potentials have no explicit long-range electrostatics. PET-MAD's energies favour large dipoles more than r²SCAN's do, so it probably exaggerates differences between layers. The slab's free faces can set its gap. The melt's height is fixed by an assumed volume for each oxide, which the added thickness mostly repeats.", "note": "This is one small glass. Its step scatters from glass to glass by 0.6 to 1.2 V, depending on the layer, so only the mean of many is a prediction. A state's shares are of its weight inside VASP's PAW spheres, and another division would give other shares.", "zero_of_the_shifts": "The blank only adds HfO₂ to HfO₂, which should shift nothing, yet its vacuum step lies 0.26 ± 0.05 V from that of the stack with no layer, for an unknown cause. So the zero of these shifts is unsure by about that much, and those from the blank were mostly more negative than the measured ones.", "threshold_shift_of_all_cells_V": {"mean": -0.508, "standard_error": 0.065, "cells": 121, "mean_from_the_stack_with_no_layer": -0.233}, "r2SCAN": {"vacuum_step_hafnia_less_silica_eV": -1.447, "slab_gap_eV": 1.504, "highest_filled_state_shares": {"O": 0.88, "Si": 0.0, "Hf": 0.04, "Ce": 0.06, "Gd": 0.01}, "lowest_empty_state_shares": {"O": 0.02, "Si": 0.0, "Hf": 0.0, "Ce": 0.98, "Gd": 0.0}, "threshold_shift_V": -0.077, "largest_force_left_eV_per_angstrom": 0.195, "dopants": {"Ce": {"effective_coordination_number": 5.28, "oxygen_bond_angstrom": 2.264, "share_of_its_oxygens_on_Si": 0.31, "share_of_its_oxygens_on_Hf": 0.58}, "Gd": {"effective_coordination_number": 5.17, "oxygen_bond_angstrom": 2.312, "share_of_its_oxygens_on_Si": 0.4, "share_of_its_oxygens_on_Hf": 0.3}}, "Si_O_Si_bridges": 42, "oxygens_on_one_Si": 12, "O_O_bonds": 0}, "structure_from_the_learned_potentials": {"cell_angstrom": [10.5, 10.5, 30.0], "elements": "O Si Si O O O Si O O O O Si O Si Si O Si Si O O O Si Si O O O O O O O O O Si O O O Si Si O O O Si O O O O Si O Si O Si O O O O Si O O Si Si O O Si Si O O Si O Si O O O Hf O O Hf O O Hf O O O Hf Hf Hf O O Hf O O Hf O O Hf O O O Hf O O O O O O Hf Hf O O O O O O O O O O O Hf Hf O O O O O O Hf Hf O O Hf O O Hf Hf Hf O O O O Hf O Hf Hf Hf Ce O Ce Ce Ce O O O O O O O Ce O Gd O O Ce O O Gd O O", "tags": "11011110011110101111101110110111100101000000001100000110011111001001000012212211222112212211122211111112211121121222122111212212221122222111122111111111111111111111111", "positions_angstrom": [[1.545, 2.56, 9.794], [1.578, 7.897, 9.631], [0.545, 3.571, 9.079], [8.87, 0.304, 13.148], [10.44, 4.576, 10.188], [9.52, 8.376, 19.889], [9.097, 9.249, 17.192], [4.433, 6.752, 5.492], [5.133, 9.379, 5.988], [9.222, 9.387, 10.986], [4.859, 5.519, 9.718], [7.402, 1.054, 13.03], [10.301, 8.149, 17.091], [8.955, 9.348, 7.129], [5.204, 9.41, 12.184], [5.259, 4.156, 5.548], [9.902, 5.963, 10.837], [9.645, 9.43, 12.58], [2.252, 8.997, 10.575], [5.398, 1.899, 10.326], [7.54, 2.073, 11.794], [8.358, 6.497, 8.382], [2.18, 9.788, 11.968], [9.405, 5.799, 12.34], [3.593, 9.446, 12.779], [4.256, 7.725, 7.93], [8.611, 6.466, 9.963], [6.112, 0.076, 12.901], [6.817, 6.023, 8.306], [5.769, 7.974, 12.53], [0.238, 4.013, 14.701], [2.775, 3.004, 14.397], [5.866, 0.47, 9.699], [9.848, 2.943, 8.105], [9.446, 10.3, 8.343], [5.182, 9.797, 10.601], [4.066, 5.213, 5.926], [0.995, 1.853, 11.143], [5.896, 3.523, 7.959], [5.955, 1.586, 6.033], [10.474, 4.151, 5.816], [6.244, 3.152, 6.413], [1.408, 8.662, 8.166], [2.59, 8.597, 5.925], [10.284, 9.016, 6.203], [8.441, 7.936, 7.703], [6.258, 2.928, 11.282], [10.09, 1.2, 10.589], [6.064, 0.06, 6.647], [7.864, 3.404, 6.226], [1.165, 8.214, 6.633], [2.559, 4.74, 5.479], [1.379, 4.453, 7.982], [7.487, 0.408, 9.785], [3.434, 9.848, 16.088], [1.242, 4.994, 6.43], [0.971, 6.608, 6.462], [2.524, 6.602, 9.497], [1.205, 2.947, 13.945], [9.073, 0.108, 9.905], [9.07, 8.2, 13.391], [6.871, 4.095, 10.314], [9.262, 3.897, 6.89], [3.867, 6.323, 8.719], [2.163, 0.848, 11.608], [5.434, 0.229, 8.146], [4.122, 8.143, 6.331], [0.387, 7.228, 10.484], [6.134, 4.733, 9.02], [9.126, 5.378, 7.532], [7.634, 10.082, 6.49], [3.843, 5.244, 7.525], [3.615, 2.552, 19.156], [5.561, 7.668, 22.705], [5.56, 10.391, 22.511], [0.668, 3.664, 17.86], [9.06, 7.667, 22.703], [7.312, 5.181, 24.466], [0.346, 7.123, 18.736], [7.182, 1.056, 16.942], [9.063, 10.39, 22.512], [0.31, 2.74, 24.516], [9.061, 3.888, 24.093], [8.919, 4.849, 20.354], [5.492, 10.256, 16.677], [3.81, 5.182, 24.466], [9.059, 2.417, 22.703], [3.786, 7.694, 18.974], [3.81, 7.99, 24.518], [7.31, 2.74, 24.521], [8.999, 10.339, 20.328], [1.799, 8.612, 19.181], [5.765, 6.618, 18.946], [9.062, 9.137, 24.095], [0.311, 7.989, 24.518], [0.312, 10.432, 24.468], [7.129, 9.17, 20.515], [2.241, 5.102, 20.492], [7.284, 1.942, 14.37], [3.882, 6.432, 20.799], [3.866, 3.868, 20.741], [7.343, 6.263, 20.939], [8.073, 6.309, 15.125], [0.31, 5.182, 24.466], [2.061, 3.887, 24.093], [7.556, 7.631, 19.392], [1.603, 3.424, 19.645], [5.795, 8.688, 15.515], [7.31, 10.43, 24.468], [3.747, 1.167, 20.858], [2.656, 3.119, 17.34], [9.062, 5.141, 22.509], [8.864, 6.144, 18.85], [2.062, 10.39, 22.511], [5.561, 5.142, 22.51], [5.561, 2.416, 22.706], [5.16, 3.901, 18.652], [5.561, 3.888, 24.093], [7.31, 6.552, 22.992], [2.525, 0.831, 18.589], [5.299, 1.338, 18.797], [9.398, 3.488, 18.946], [2.061, 2.416, 22.703], [9.216, 10.431, 18.32], [3.811, 2.74, 24.519], [3.81, 1.301, 22.994], [5.53, 5.043, 20.336], [7.311, 7.989, 24.52], [2.06, 5.141, 22.51], [2.061, 9.137, 24.094], [0.317, 0.658, 20.799], [3.891, 9.136, 20.531], [0.31, 6.552, 22.992], [5.562, 9.138, 24.095], [0.309, 1.301, 22.993], [2.06, 7.668, 22.702], [3.811, 10.431, 24.469], [7.165, 3.836, 20.294], [0.828, 2.911, 12.348], [2.156, 10.304, 20.262], [4.083, 7.181, 17.008], [7.31, 1.302, 22.994], [3.81, 6.552, 22.992], [5.491, 10.402, 20.279], [9.195, 1.474, 15.499], [1.637, 7.019, 14.663], [6.247, 6.472, 16.428], [7.008, 2.679, 18.3], [2.442, 1.238, 16.202], [0.785, 9.483, 12.748], [2.245, 6.19, 18.829], [5.15, 5.884, 14.752], [0.185, 1.986, 16.947], [0.777, 1.434, 14.498], [5.215, 9.296, 18.442], [9.128, 9.945, 15.733], [5.138, 3.441, 14.773], [4.678, 1.586, 15.923], [3.688, 7.888, 14.999], [0.306, 5.939, 20.713], [7.717, 8.395, 17.486], [10.366, 6.289, 15.049], [7.374, 1.101, 20.716], [6.471, 4.057, 16.334], [7.512, 6.77, 13.061], [0.317, 5.516, 17.229], [5.498, 3.492, 12.585]]}, "structure_after_r2SCAN": {"cell_angstrom": [10.5, 10.5, 30.0], "elements": "O Si Si O O O Si O O O O Si O Si Si O Si Si O O O Si Si O O O O O O O O O Si O O O Si Si O O O Si O O O O Si O Si O Si O O O O Si O O Si Si O O Si Si O O Si O Si O O O Hf O O Hf O O Hf O O O Hf Hf Hf O O Hf O O Hf O O Hf O O O Hf O O O O O O Hf Hf O O O O O O O O O O O Hf Hf O O O O O O Hf Hf O O Hf O O Hf Hf Hf O O O O Hf O Hf Hf Hf Ce O Ce Ce Ce O O O O O O O Ce O Gd O O Ce O O Gd O O", "tags": "11011110011110101111101110110111100101000000001100000110011111001001000012212211222112212211122211111112211121121222122111212212221122222111122111111111111111111111111", "positions_angstrom": [[1.556, 2.569, 9.803], [1.571, 7.875, 9.62], [0.545, 3.571, 9.079], [8.916, 0.239, 13.115], [10.435, 4.556, 10.194], [9.728, 8.02, 19.768], [9.298, 8.908, 17.085], [4.433, 6.752, 5.492], [5.133, 9.379, 5.988], [9.28, 9.386, 10.907], [4.865, 5.526, 9.723], [7.452, 1.002, 12.998], [10.518, 7.823, 17.003], [8.955, 9.348, 7.129], [5.175, 9.389, 12.201], [5.259, 4.156, 5.548], [9.902, 5.941, 10.845], [9.623, 9.334, 12.506], [2.284, 8.937, 10.582], [5.4, 1.853, 10.332], [7.575, 2.027, 11.765], [8.358, 6.497, 8.382], [2.148, 9.73, 11.964], [9.457, 5.724, 12.364], [3.574, 9.485, 12.781], [4.256, 7.725, 7.93], [8.603, 6.437, 9.974], [6.155, 0.017, 12.903], [6.817, 6.023, 8.306], [5.593, 7.912, 12.635], [0.421, 3.698, 14.854], [2.937, 2.769, 14.331], [5.869, 0.426, 9.696], [9.848, 2.943, 8.105], [9.446, 10.3, 8.343], [5.217, 9.739, 10.613], [4.066, 5.213, 5.926], [0.977, 1.847, 11.128], [5.896, 3.523, 7.959], [5.955, 1.586, 6.033], [10.474, 4.151, 5.816], [6.244, 3.152, 6.413], [1.408, 8.662, 8.166], [2.59, 8.597, 5.925], [10.284, 9.016, 6.203], [8.441, 7.936, 7.703], [6.285, 2.877, 11.254], [10.051, 1.254, 10.572], [6.064, 0.06, 6.647], [7.864, 3.404, 6.226], [1.165, 8.214, 6.633], [2.559, 4.74, 5.479], [1.379, 4.453, 7.982], [7.485, 0.387, 9.778], [3.704, 9.509, 15.944], [1.242, 4.994, 6.43], [0.971, 6.608, 6.462], [2.51, 6.579, 9.475], [1.354, 2.712, 13.944], [9.076, 0.132, 9.882], [8.907, 8.14, 13.231], [6.871, 4.073, 10.309], [9.262, 3.897, 6.89], [3.867, 6.323, 8.719], [2.085, 0.78, 11.587], [5.434, 0.229, 8.146], [4.122, 8.143, 6.331], [0.378, 7.204, 10.474], [6.134, 4.733, 9.02], [9.126, 5.378, 7.532], [7.634, 10.082, 6.49], [3.843, 5.244, 7.525], [3.807, 2.166, 19.024], [5.779, 7.242, 22.549], [5.778, 9.965, 22.355], [0.888, 3.335, 17.652], [9.278, 7.241, 22.547], [7.53, 4.756, 24.31], [0.571, 6.767, 18.618], [7.384, 0.704, 16.747], [9.281, 9.965, 22.356], [0.528, 2.315, 24.36], [9.278, 3.463, 23.937], [9.147, 4.475, 20.192], [5.67, 9.942, 16.595], [4.028, 4.756, 24.31], [9.276, 1.991, 22.547], [4.002, 7.306, 18.85], [4.028, 7.564, 24.362], [7.528, 2.314, 24.366], [9.21, 9.966, 20.204], [2.02, 8.236, 19.048], [5.984, 6.24, 18.842], [9.28, 8.712, 23.939], [0.529, 7.564, 24.362], [0.529, 10.006, 24.313], [7.349, 8.804, 20.41], [2.45, 4.713, 20.343], [7.394, 1.888, 14.339], [4.098, 6.027, 20.66], [4.057, 3.474, 20.599], [7.565, 5.854, 20.8], [8.321, 6.088, 15.092], [0.527, 4.756, 24.31], [2.279, 3.462, 23.937], [7.792, 7.258, 19.328], [1.806, 3.075, 19.444], [6.099, 8.394, 15.456], [7.528, 10.005, 24.313], [3.965, 0.764, 20.701], [2.87, 2.758, 17.198], [9.28, 4.716, 22.353], [9.086, 5.795, 18.728], [2.279, 9.964, 22.356], [5.779, 4.716, 22.354], [5.779, 1.991, 22.55], [5.337, 3.506, 18.537], [5.779, 3.462, 23.937], [7.528, 6.127, 22.837], [2.742, 0.441, 18.447], [5.506, 0.935, 18.63], [9.622, 3.168, 18.738], [2.279, 1.99, 22.548], [9.386, 10.094, 18.206], [4.029, 2.315, 24.363], [4.028, 0.876, 22.838], [5.727, 4.647, 20.208], [7.529, 7.564, 24.364], [2.278, 4.716, 22.354], [2.279, 8.712, 23.938], [0.54, 0.26, 20.662], [4.109, 8.742, 20.369], [0.528, 6.126, 22.836], [5.779, 8.712, 23.939], [0.527, 0.876, 22.837], [2.278, 7.242, 22.546], [4.028, 10.006, 24.314], [7.385, 3.476, 20.099], [0.873, 2.868, 12.383], [2.372, 9.914, 20.12], [4.331, 6.835, 16.851], [7.528, 0.876, 22.839], [4.028, 6.127, 22.836], [5.709, 10.009, 20.138], [9.357, 1.158, 15.422], [1.853, 6.746, 14.554], [6.483, 6.241, 16.411], [7.186, 2.336, 18.171], [2.629, 0.875, 16.07], [0.758, 9.336, 12.728], [2.484, 5.829, 18.702], [5.525, 5.682, 14.56], [0.416, 1.598, 16.834], [0.946, 1.161, 14.384], [5.466, 8.904, 18.318], [9.336, 9.603, 15.62], [5.307, 3.198, 14.76], [4.861, 1.295, 15.831], [3.993, 7.566, 14.724], [0.523, 5.554, 20.555], [7.954, 8.016, 17.421], [10.551, 6.035, 14.98], [7.579, 0.723, 20.571], [6.667, 3.826, 16.334], [7.44, 6.604, 13.109], [0.542, 5.229, 17.128], [5.548, 3.414, 12.58]]}, "run_times": ["melt and quench of 2 cells with the learned potential PET-MAD, 64 runs (167 atoms): 2,707 to 6,148 s each on 4 vCPUs (AMD EPYC, Intel Xeon).", "r²SCAN relaxation in VASP, 127 runs (167 atoms): 1,610 to 22,745 s each on 16 vCPUs (AMD EPYC, Intel Xeon).", "HSE06 single point in VASP, 4 runs (167 atoms): 1,684 to 2,945 s each on 16 vCPUs (AMD EPYC, Intel Xeon).", "r²SCAN relaxation in VASP, with no result as it passed its time limit: 24,004 s on 16 vCPUs (Intel Xeon)."]}